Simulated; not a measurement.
{"formula": "Ag2PtO4", "space_group": "C2/m", "property": "magnetic moments under pressure", "method": {"name": "r²SCAN, from cells of slightly less and more volume with the shape and atoms relaxed, at 0 K", "program": "dft", "known_error": "In our tests of r²SCAN on three strongly magnetic metals, the net moment's fall with pressure was within 12% of the measured one in two of them, but three times too small in YFe₂, and in 29 crystals whose d ln m/d ln V was 1 or more, another meta-GGA found no magnetic order in half, and typically differed by a factor of two in the rest."}, "notes": ["The values leave out spin–orbit coupling.", "The remaining notes are on the crystal's structure and ground state.", "Without a U, r²SCAN can turn an insulating oxide or halide with moments into a metal.", "The magnetic orders were compared without spin–orbit coupling, which is strong on Pt, and can change which is lowest.", "r²SCAN can give a metal moments that are too large, or that the real one lacks, and can choose the wrong order."], "caution": "The crystal's structure or ground state is in some doubt; see the notes after the results.", "values": {"log_moment_slope_with_log_volume": -0.04, "hydrostatic_bulk_modulus_GPa": 67.8}, "structure": {"cell": {"a": 10.785, "b": 3.082, "c": 6.018, "beta": 115.51}, "sites": [["Ag", "4i", 0.3545, 0, 0.3772], ["Pt", "2a", 0, 0, 0], ["O", "4i", 0.1302, 0, 0.3386], ["O", "4i", 0.3981, 0, 0.0575]], "relaxed_in": "r²SCAN", "starting_structure": "a calculated one from the Alexandria database"}, "ground_state": {"method": "r²SCAN", "program": "dft", "energy_above_hull_meV_per_atom": 96, "magnetic_order": "ferromagnetic", "kind_of_order_is_decided_in_this_method": false}, "notes_on_the_results": {"notes": ["With 2% less and more volume (steps of 0.02 in ln V), and the shape and atoms relaxed, in the same magnetic order, the pressure changes by +1.41 and −1.30 GPa, which is a bulk modulus of 67.8 GPa. Each 1% of volume changes a by 0.57%, b by 0.17% and c by 0.05%, and the angles too.", "The integral of the spin density's size, which is 0.30 μB per atom, changes by +0.09% when squeezed and by −0.07% when stretched, so d ln m/d ln V is −0.04. The net moment doesn't change.", "The remaining notes are on the crystal's structure and ground state.", "The magnetic order is undecided, since the lowest states are too close to rank with confidence.", "Spin–orbit coupling takes the ground state's density of states at the Fermi level from 0.19 to 0.25 per eV per atom."]}, "run_times": {"this_property": ["r²SCAN relaxation in a fixed cell, 7 runs (7 atoms, 1,000 k-points, spin-polarised): from 18 s to 76 s (both of those: 4 steps) on 16 vCPUs, summing to 5.6 min."]}}